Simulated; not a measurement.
{"material": "amorphous Ge₂₆S₇₄", "nominal_atomic_percent": {"Ge": 26.0, "S": 74.0}, "how_its_cells_were_made": "A learned potential (a NEP) cooled 6 melts of about 100 atoms (starting temperature 1200 K) at 0.7 K/ps, under 0.3 GPa, and another, PET-MAD, annealed them. VASP, in r²SCAN+rVV10 without spin, then relaxed each glass's atoms and volume at 0 K. The melts were cooled under a load, which was chosen to bring six trial glasses near their measured densities. So fast a quench leaves more disorder than a real glass has, and the composition may really crystallise or unmix.", "cell": "Number 5 of 6. One cell's values scatter about the glass's.", "atoms_in_the_cell": {"Ge": 26, "S": 74}, "structure": {"method": "A learned potential's quench, last relaxed in r²SCAN+rVV10 by our DFT code.", "cubic_cell_side_angstrom": 14.188, "positions_angstrom": {"Ge": [[12.96, 12.68, 1.04], [3.07, 3.98, 1.91], [13.54, 0.1, 3.76], [4.53, 1.36, 9.39], [4.24, 9.16, 13.36], [8.24, 4.97, 12.66], [4.84, 5.05, 4.61], [12.94, 10.0, 13.24], [5.52, 6.89, 12.03], [0.5, 4.3, 0.56], [3.38, 12.21, 0.15], [6.51, 11.6, 2.29], [10.47, 6.52, 7.32], [10.81, 0.31, 9.56], [4.63, 1.65, 3.94], [2.6, 6.8, 6.78], [10.36, 2.96, 10.69], [10.03, 9.72, 8.91], [8.02, 6.95, 9.81], [13.37, 5.91, 5.64], [4.53, 0.01, 11.98], [11.92, 14.01, 6.52], [13.52, 3.87, 11.7], [0.73, 5.4, 9.21], [8.9, 12.7, 7.53], [5.89, 0.08, 6.51]], "S": [[3.84, 9.43, 1.4], [2.47, 6.91, 8.97], [3.95, 13.47, 9.92], [12.91, 12.6, 5.14], [4.61, 2.34, 1.84], [4.78, 6.43, 6.33], [5.41, 11.31, 4.22], [8.82, 5.46, 8.37], [0.19, 2.29, 10.31], [9.01, 13.2, 9.7], [3.73, 5.88, 2.88], [7.52, 9.58, 2.02], [0.28, 1.49, 5.23], [12.34, 5.04, 3.83], [3.38, 7.4, 12.31], [10.09, 10.9, 7.03], [0.31, 7.74, 1.03], [2.79, 14.18, 13.43], [10.27, 2.24, 8.58], [6.09, 5.1, 13.22], [9.87, 6.83, 5.15], [8.66, 6.07, 1.5], [6.59, 8.5, 3.51], [11.27, 1.1, 11.59], [4.92, 2.14, 11.43], [2.86, 2.55, 8.39], [3.65, 13.95, 6.36], [0.26, 8.95, 6.56], [1.01, 3.44, 2.57], [6.64, 0.86, 4.56], [5.86, 6.45, 9.88], [6.31, 1.62, 8.07], [10.82, 10.74, 10.76], [2.59, 4.52, 14.0], [0.58, 5.66, 11.59], [1.29, 5.18, 5.88], [5.08, 13.01, 1.3], [9.71, 0.05, 6.15], [12.22, 5.15, 7.4], [2.19, 8.79, 5.84], [11.68, 1.04, 2.9], [8.46, 12.76, 1.97], [6.39, 8.72, 12.97], [11.4, 9.78, 0.64], [9.0, 6.91, 11.82], [12.59, 1.92, 5.97], [10.41, 4.94, 4.57], [11.47, 8.1, 8.52], [12.49, 13.43, 8.58], [12.22, 9.24, 11.3], [6.76, 12.3, 7.13], [13.39, 2.85, 13.68], [3.87, 3.18, 5.34], [7.83, 0.24, 13.29], [2.28, 10.78, 1.5], [0.58, 13.46, 2.12], [3.61, 11.06, 12.44], [7.92, 9.04, 9.06], [12.42, 10.79, 2.13], [11.55, 0.21, 0.98], [2.01, 3.36, 10.05], [13.24, 8.09, 5.14], [13.44, 12.19, 13.13], [7.8, 0.34, 1.17], [8.24, 3.27, 11.25], [9.44, 4.53, 0.32], [0.57, 8.69, 13.42], [6.48, 13.13, 12.48], [6.64, 9.86, 5.04], [3.3, 14.07, 4.33], [11.57, 4.75, 11.08], [6.96, 4.63, 4.05], [6.83, 5.49, 2.09], [13.33, 6.1, 0.64]]}}, "density": {"method": "The volume that VASP's r²SCAN+rVV10 gave after the learned potential's quench.", "known_error": "It was about 4% under the measured density in 32 chalcogenide glasses and films.", "g_per_cm3": 2.48}, "thermal_conductivity": {"method": "Calculated by the harmonic theory of Allen and Feldman, in r²SCAN+rVV10 without spin, by our plane-wave PAW DFT code. That relaxed the cell's atoms again at its volume, to 0.003 eV/Å, and found its force constants by perturbation theory, at 300 eV and Γ. They were interpolated to 4×4×4 wavevectors, with the long-ranged forces of the Born charges. A mode's diffusivity sums its couplings to the others by the heat flux, and we gave that sum's delta function a Gaussian's standard deviation of 0.63 meV, which is four spacings of the lower half of the modes. The modes have Bose–Einstein statistics, and the structure is frozen at every temperature. Anharmonicity, the long free paths of sound waves, any electrons' heat and a film's interfaces are left out.", "known_error": "It usually reads low, and it failed its check on changes. For about 35 chalcogenide glasses and films at room temperature, it gave a median of about 0.75 of the measured value, and 0.6 to 1.15 for eight in ten. Most bulk selenides read about 0.7, as did Ge₂Sb₂Te₅, the best-measured film, while one laboratory's films and two Te-rich glasses mostly read high. It followed the changes among bulk Ge–Ga–Se glasses, but among like tellurides it did worse than assuming none. Other temperatures are unchecked, and many such glasses soften or crystallise below 600 K.", "cautions": ["Some of these results are doubtful; see the notes after them."], "at_300_k_w_per_m_k": 0.183, "along_x_y_and_z_at_300_k_w_per_m_k": [0.167, 0.172, 0.211], "by_temperature_w_per_m_k": {"100 K": 0.149, "150 K": 0.166, "200 K": 0.175, "250 K": 0.18, "300 K": 0.183, "400 K": 0.187, "500 K": 0.189, "600 K": 0.19}, "notes_on_the_results": {"cautions": ["In this cell, some interpolated modes away from Γ are imaginary, and are left out."]}}, "dielectric_response": {"method": "Perturbation theory in r²SCAN+rVV10 by our DFT code, on one shifted k-point, with the ions' part from the harmonic modes at Γ. One soft mode can dominate that part in a cell.", "known_error": "These weren't checked against measurements, and defect levels in a quenched cell's gap can inflate them. In 99 chalcogenide cells the electronic constant was a median 6% above that of a method in VASP, and the static one 9%.", "electronic_dielectric_constant": 4.27, "static_dielectric_constant": 5.57, "mean_born_charges_e": {"Ge": 2.42, "S": -0.85}}, "run_times": ["r²SCAN+rVV10 relaxation, perturbation theory with a field and Allen–Feldman sums in our DFT code (100 atoms): 568 s on 16 vCPUs (AMD EPYC)."]}